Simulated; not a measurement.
{"formula": "Nd2Si2O7", "space_group": "P2_1/c", "property": "electronic permittivity and Born charges", "method": {"name": "HSE06 perturbation theory, with the ions held, on the structure from r²SCAN", "program": "our DFT code", "known_error": "In our tests of HSE06 on 19 crystals without moments, the electronic permittivity was typically 2% from the measured one, and at worst 35% too low, but no tested crystal had 4f in the core."}, "notes": ["The indices and the reflectance, at normal incidence, hold well below the gap and above the vibrations, and the polarisability is by Clausius and Mossotti's relation. A single permittivity is a mean over directions, and the single index and the reflectance follow from the mean electronic permittivity. The principal indices are listed lowest first, and the birefringence is their spread.", "Tensors have x along a and y in the plane of a and b, and a Born tensor is that of the atom at its site's listed position, with a row for each direction of the field. An element's sites are numbered in the structure's order.", "The structure's stability wasn't tested in HSE06.", "The remaining notes are on the crystal's structure and ground state.", "The measured crystal that matches it was made under high pressure, and may be only metastable at normal pressure.", "Nd is calculated as trivalent, with its 4f electrons held in the core, so their moment and levels are left out. Its PAW file is pslibrary's, regenerated with an added f projector that was set by agreement with VASP.", "The gap in r²SCAN is usually too narrow, but the 4f levels that are left out, above all Pr's and Tb's, can really lie inside a wide gap, and make the real one narrower still."], "values": {"electronic_permittivity": 3.33, "refractive_index": 1.82, "principal_refractive_indices": [1.811, 1.818, 1.844], "birefringence": 0.033, "reflectance_below_the_gap": 0.085, "electronic_polarisability_Å3_per_formula_unit": 14.3, "electronic_permittivity_tensor": [[3.33, 0, 0.04], [0, 3.28, 0], [0.04, 0, 3.38]], "born_charges_e": [{"site": "Nd1", "mean": 3.94, "tensor": [[4.19, 0.24, 0.14], [0.23, 3.65, 0.09], [0.13, 0.19, 3.96]]}, {"site": "Nd2", "mean": 4.02, "tensor": [[3.89, -0.28, -0.02], [-0.14, 3.96, -0.02], [0.04, -0.02, 4.2]]}, {"site": "Si1", "mean": 3.11, "tensor": [[3.0, -0.2, -0.05], [0.06, 3.13, -0.33], [0.03, -0.09, 3.2]]}, {"site": "Si2", "mean": 3.19, "tensor": [[3.11, 0.09, 0.2], [0.14, 3.19, 0.03], [0.1, -0.16, 3.28]]}, {"site": "O1", "mean": -2.08, "tensor": [[-2.31, 0.43, -0.14], [0.32, -2.06, 0.09], [-0.14, 0.03, -1.88]]}, {"site": "O2", "mean": -2.03, "tensor": [[-1.4, 0.38, -0.05], [0.38, -2.38, -0.19], [-0.06, -0.13, -2.3]]}, {"site": "O3", "mean": -2.13, "tensor": [[-2.02, 0.2, -0.12], [0.22, -2.25, 0.23], [-0.1, 0.16, -2.12]]}, {"site": "O4", "mean": -2.03, "tensor": [[-2.26, 0.06, 0.07], [0.1, -1.61, -0.07], [0.08, -0.09, -2.22]]}, {"site": "O5", "mean": -2.0, "tensor": [[-1.9, 0.04, 0.05], [0.03, -2.42, 0.21], [0.04, 0.17, -1.69]]}, {"site": "O6", "mean": -2.04, "tensor": [[-2.57, -0.17, -0.17], [-0.14, -1.51, 0.02], [-0.15, -0.01, -2.05]]}, {"site": "O7", "mean": -1.94, "tensor": [[-1.73, -0.08, 0.11], [-0.14, -1.7, -0.62], [0.04, -0.72, -2.4]]}]}, "structure": {"cell": {"a": 6.681, "b": 6.738, "c": 12.8, "beta": 108.46}, "sites": [["Nd", "4e", 0.0306, 0.1061, 0.3606], ["Nd", "4e", 0.3613, 0.1854, 0.1576], ["Si", "4e", 0.2055, 0.5745, 0.393], ["Si", "4e", 0.3948, 0.6743, 0.0852], ["O", "4e", 0.0022, 0.7178, 0.3358], ["O", "4e", 0.1619, 0.1071, 0.9634], ["O", "4e", 0.2231, 0.007, 0.5494], ["O", "4e", 0.2892, 0.504, 0.2928], ["O", "4e", 0.3034, 0.6738, 0.657], ["O", "4e", 0.3811, 0.0828, 0.3438], ["O", "4e", 0.4011, 0.7139, 0.4711]], "relaxed_in": "r²SCAN", "starting_structure": "a measured one from the Crystallography Open Database"}, "ground_state": {"method": "r²SCAN", "program": "our DFT code", "energy_above_hull_meV_per_atom": 0, "magnetic_order_without_4f_moments": "none"}, "run_times": {"this_property": ["Our DFT code, HSE06 single point (44 atoms, 9 k-points): 3.0 min on 16 vCPUs (Intel Xeon).", "Our DFT code, HSE06 DFPT permittivity and Born charges with their ground state (44 atoms, 9 k-points): 10 min on 32 vCPUs (Intel Xeon).", "Together these used 6.2 vCPU-hours."]}}